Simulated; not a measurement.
{"formula": "WO3", "space_group": "Pnma", "property": "Seebeck coefficient against doping and temperature", "of": {"carriers": "holes"}, "method": {"name": "Boltzmann equation at a constant relaxation time, on HSE06's bands with spin–orbit coupling, as our own script fitted them to its levels and r²SCAN's", "program": "The DFT code and BoltzTraP2 26.3.1", "known_error": "In our only tests with gaps over 1 eV in r²SCAN, on three oxides and TiCoSb, whose gaps reach 2.2 eV, it fell short of all 14 measured coefficients, typically by a third."}, "notes": ["BoltzTraP2 interpolated the bands from 387 k-points that symmetry leaves distinct, and misses further points near the edges by about 1 meV.", "Each mass is that of one parabolic band with as many holes and the same conductivity or Seebeck coefficient.", "The values without an axis are for grains of all orientations side by side.", "While one sign of carrier conducts, the coefficient depends on how the relaxation time changes with energy, and not on its length. The second set of values has scattering in proportion to the density of states, which in doped crystals missed measurements by more, nearly always falling short, and sometimes had the wrong sign.", "Doping only moves the Fermi level in the static crystal's bands, which is crude at 10²¹ per cm³. Phonon drag and polarons are left out, and whether the crystal can be so doped or so heated isn't calculated.", "The remaining notes are on the crystal's structure and ground state.", "The gap in r²SCAN is typically 20 to 30% too narrow, by our tests.", "With spin–orbit coupling a gap in r²SCAN is usually too narrow, so it needn't be nearer the real one than the gap without."], "caution": "Some of these results are doubtful; see the notes after them.", "values": {"net_doping_per_cm3": [1e+18, 1e+19, 1e+20, 1e+21], "seebeck_coefficient_microvolt_per_K": {"300 K": [767, 569, 373, 192], "600 K": [860, 662, 464, 269], "900 K": [898, 700, 501, 303]}, "seebeck_coefficient_with_scattering_by_density_of_states_microvolt_per_K": {"300 K": [698, 500, 306, 141], "600 K": [823, 625, 428, 242], "900 K": [877, 680, 482, 288]}, "seebeck_coefficient_by_axis_microvolt_per_K": {"a": {"300 K": [754, 556, 360, 178], "600 K": [847, 649, 451, 257], "900 K": [889, 691, 492, 296]}, "b": {"300 K": [840, 642, 443, 244], "600 K": [895, 697, 498, 297], "900 K": [916, 718, 520, 319]}, "c": {"300 K": [755, 557, 361, 183], "600 K": [853, 654, 457, 263], "900 K": [894, 696, 497, 300]}}, "conductivity_over_relaxation_time_1e18_per_ohm_m_s": {"300 K": [0.0081, 0.081, 0.81, 8.1], "600 K": [0.0084, 0.084, 0.84, 8.5], "900 K": [0.0086, 0.086, 0.86, 8.7]}, "conductivity_over_relaxation_time_by_axis_1e18_per_ohm_m_s": {"a": {"300 K": [0.011, 0.11, 1.1, 10], "600 K": [0.01, 0.1, 1.0, 10], "900 K": [0.0099, 0.099, 0.99, 9.8]}, "b": {"300 K": [0.0036, 0.036, 0.37, 4.5], "600 K": [0.0057, 0.057, 0.57, 6.1], "900 K": [0.0066, 0.066, 0.66, 6.8]}, "c": {"300 K": [0.0099, 0.099, 0.98, 9.4], "600 K": [0.0094, 0.094, 0.94, 9.3], "900 K": [0.0094, 0.094, 0.94, 9.4]}}, "fermi_level_below_the_valence_band_top_eV": {"300 K": [-0.16, -0.1, -0.04, 0.03], "600 K": [-0.38, -0.26, -0.14, -0.01], "900 K": [-0.62, -0.44, -0.26, -0.07]}, "conductivity_mass_in_electron_masses": {"300 K": [3.5, 3.5, 3.5, 3.5], "600 K": [3.4, 3.4, 3.4, 3.3], "900 K": [3.3, 3.3, 3.3, 3.2]}, "seebeck_mass_in_electron_masses": {"300 K": [8.3, 8.3, 8.4, 9.0], "600 K": [8.5, 8.6, 8.6, 8.5], "900 K": [7.6, 7.6, 7.6, 7.5]}, "highest_power_factor_over_relaxation_time_1e10_W_per_m_K2_s": {"300 K": 30, "600 K": 61, "900 K": 80}, "doping_at_that_power_factor_per_cm3": {"300 K": 1e+21, "600 K": 1e+21, "900 K": 1e+21}, "seebeck_coefficient_at_that_power_factor_microvolt_per_K": {"300 K": 192, "600 K": 269, "900 K": 303}, "gap_of_these_bands_eV": 1.95}, "structure": {"cell": {"a": 5.334, "b": 7.464, "c": 5.241}, "sites": [["W", "4a", 0, 0, 0], ["O", "4c", 0.0076, 0.25, 0.0678], ["O", "8d", 0.2207, 0.0341, 0.7195]], "relaxed_in": "r²SCAN", "starting_structure": "a calculated one from the Materials Project"}, "ground_state": {"method": "r²SCAN", "program": "dft", "energy_above_hull_meV_per_atom": 40, "magnetic_order": "none"}, "notes_on_the_results": {"notes": ["The bands are r²SCAN's, corrected by a fit to HSE06's own levels at 40 k-points. Near the edges the fit misses a point that is left out of it by about 3 meV, on average.", "The bands have a gap of 1.95 eV, against a gap of 1.17 eV in r²SCAN with spin–orbit coupling.", "Within 0.3 eV of their top, the valence bands have maxima at the zone-boundary point k = (0, 0.5, 0) (one valley, shared by 2 bands), at the zone-boundary point k = (0.5, 0, 0.5) (one valley, 0.08 eV lower) and at a point near k = (0.03, 0.1, 0.15) (one valley, 0.23 eV lower). Here k is in the reciprocal axes of the conventional cell. Valleys with a barrier of under 15 meV between them count as one.", "The highest power factor is sought among the dopings of 10¹⁷ to 10²¹ per cm³ that give the coefficient the carriers' own sign, and leave the Fermi level within 0.5 eV of the gap. At 300, 600 and 900 K it is still rising at one of those limits.", "The remaining notes are on the crystal's structure and ground state.", "The crystal lies 40 meV per atom above another structure of this formula, a measured one (COD 2106293) in space group P-1."]}, "run_times": {"this_property": ["r²SCAN+SOC single point with band energies, 6 runs (16 atoms, 54 k-points): from 10 s (bands at 10 k-points) to 44 s (bands at 90 k-points) on 16 vCPUs (AMD EPYC), summing to 2.6 min.", "Gaussian-process model of a hybrid's correction to the bands, 3 runs: 2 to 3 s each on 4 vCPUs (AMD EPYC), summing to 8 s.", "HSE06+SOC single point with band energies, 2 runs (16 atoms, 24 k-points, light settings): 87 s (bands at 12 k-points) and 90 s (bands at 18 k-points) on 16 vCPUs (AMD EPYC).", "BoltzTraP2, band interpolation and Boltzmann transport (16 atoms, 16 bands, 387 irreducible k-points): 7 s on 4 vCPUs (AMD EPYC).", "BoltzTraP2, band interpolation and search for valleys (16 atoms, 16 bands, 387 irreducible k-points): 3 s on 4 vCPUs (AMD EPYC).", "Together these used 91 vCPU-minutes."]}}